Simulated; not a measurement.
{"material": "amorphous Sb₅₀Te₅₀", "nominal_atomic_percent": {"Sb": 50.0, "Te": 50.0}, "how_its_cells_were_made": "A learned potential (a NEP) cooled 6 melts of about 100 atoms (starting temperature 1200 K) at 0.7 to 2.1 K/ps, under 0.3 GPa, and another, PET-MAD, annealed them. VASP, in r²SCAN+rVV10 without spin, then relaxed each glass's atoms and volume at 0 K. The melts were cooled under a load, which was chosen to bring six trial glasses near their measured densities. So fast a quench leaves more disorder than a real glass has, and the composition may really crystallise or unmix.", "remarks": ["Some of these results are doubtful; see the notes after them."], "cell": "Number 1 of 5. One cell's values scatter about the glass's.", "atoms_in_the_cell": {"Sb": 50, "Te": 50}, "structure": {"method": "A learned potential's quench, last relaxed in r²SCAN+rVV10 by our DFT code.", "cubic_cell_side_angstrom": 15.207, "positions_angstrom": {"Sb": [[13.08, 11.51, 6.9], [6.25, 13.16, 3.67], [4.78, 4.21, 13.67], [6.52, 1.95, 3.27], [10.16, 13.64, 8.64], [14.13, 2.12, 10.73], [6.36, 8.91, 2.82], [2.12, 7.3, 11.8], [6.7, 11.3, 5.84], [0.96, 10.03, 14.56], [5.7, 5.96, 6.83], [7.53, 11.1, 10.47], [9.7, 8.51, 6.28], [15.1, 4.81, 14.29], [11.26, 2.2, 2.31], [3.54, 13.21, 4.68], [14.7, 9.73, 3.53], [4.81, 9.97, 10.05], [6.95, 13.8, 7.36], [0.41, 4.56, 11.45], [13.05, 6.81, 7.78], [13.33, 4.56, 4.46], [3.43, 11.47, 13.66], [1.9, 6.17, 7.03], [12.41, 15.18, 13.64], [4.0, 13.91, 8.98], [9.32, 2.2, 0.2], [0.1, 13.38, 2.55], [0.48, 10.55, 6.18], [9.92, 5.94, 3.01], [7.46, 3.7, 7.8], [15.18, 9.26, 11.98], [4.04, 0.35, 12.03], [12.1, 10.75, 0.4], [7.88, 11.23, 14.99], [8.5, 2.55, 5.29], [11.08, 3.63, 9.56], [2.31, 4.95, 3.26], [13.1, 7.55, 13.27], [9.47, 7.61, 0.61], [2.78, 2.97, 11.98], [3.16, 2.97, 9.11], [12.66, 14.98, 9.03], [9.11, 3.58, 11.79], [9.02, 7.24, 10.12], [0.39, 1.66, 6.38], [8.52, 9.03, 12.37], [3.61, 3.05, 0.85], [8.99, 14.67, 12.47], [4.63, 0.31, 0.82]], "Te": [[11.66, 9.27, 8.38], [14.22, 12.61, 9.19], [2.69, 11.85, 10.93], [6.62, 13.04, 12.41], [7.2, 8.46, 8.35], [5.48, 11.87, 1.26], [8.24, 0.1, 1.89], [9.52, 11.26, 5.55], [14.33, 12.18, 14.44], [1.82, 11.13, 2.5], [4.55, 8.73, 12.69], [12.71, 5.83, 10.46], [13.12, 0.43, 1.17], [1.05, 2.34, 15.12], [15.16, 2.53, 3.69], [14.9, 15.07, 12.25], [13.47, 8.23, 0.78], [11.72, 7.85, 4.31], [0.15, 6.53, 4.39], [3.91, 3.97, 5.37], [3.95, 5.96, 9.14], [7.09, 5.33, 10.84], [9.07, 15.05, 5.86], [10.77, 12.82, 11.35], [1.63, 0.31, 9.33], [3.69, 11.55, 7.47], [2.28, 6.39, 14.53], [12.52, 4.71, 1.7], [12.79, 11.8, 3.06], [3.58, 8.47, 5.74], [7.55, 6.85, 4.42], [9.09, 10.04, 2.22], [12.24, 2.69, 12.85], [0.37, 8.09, 8.51], [6.65, 7.48, 0.42], [2.63, 14.4, 14.28], [10.09, 5.34, 13.79], [9.89, 13.17, 15.12], [11.36, 9.7, 12.47], [7.53, 3.96, 1.49], [10.17, 5.2, 7.4], [5.71, 1.79, 9.3], [3.48, 7.68, 3.07], [2.61, 0.13, 2.95], [15.08, 4.03, 7.8], [8.97, 0.75, 9.75], [6.19, 1.61, 13.4], [0.11, 13.36, 5.47], [4.75, 0.09, 6.31], [12.86, 0.94, 6.45]]}}, "density": {"method": "The volume that VASP's r²SCAN+rVV10 gave after the learned potential's quench.", "known_error": "It was about 4% under the measured density in 32 chalcogenide glasses and films.", "g_per_cm3": 5.89}, "thermal_conductivity": {"method": "Calculated by the harmonic theory of Allen and Feldman, in r²SCAN+rVV10 without spin, by our plane-wave PAW DFT code. That relaxed the cell's atoms again at its volume, to 0.003 eV/Å, and found its force constants by perturbation theory, at 300 eV and Γ. They were interpolated to 4×4×4 wavevectors, with the long-ranged forces of the Born charges. A mode's diffusivity sums its couplings to the others by the heat flux, and we gave that sum's delta function a Gaussian's standard deviation of 0.26 meV, which is four spacings of the lower half of the modes. The modes have Bose–Einstein statistics, and the structure is frozen at every temperature. Anharmonicity, the long free paths of sound waves, any electrons' heat and a film's interfaces are left out.", "known_error": "It usually reads low, and it failed its check on changes. For about 35 chalcogenide glasses and films at room temperature, it gave a median of about 0.75 of the measured value, and 0.6 to 1.15 for eight in ten. Most bulk selenides read about 0.7, as did Ge₂Sb₂Te₅, the best-measured film, while one laboratory's films and two Te-rich glasses mostly read high. It followed the changes among bulk Ge–Ga–Se glasses, but among like tellurides it did worse than assuming none. Other temperatures are unchecked, and many such glasses soften or crystallise below 600 K.", "at_300_k_w_per_m_k": 0.16, "along_x_y_and_z_at_300_k_w_per_m_k": [0.157, 0.16, 0.164], "by_temperature_w_per_m_k": {"100 K": 0.15, "150 K": 0.156, "200 K": 0.159, "250 K": 0.16, "300 K": 0.16, "400 K": 0.161, "500 K": 0.161, "600 K": 0.162}}, "dielectric_response": {"method": "Perturbation theory in r²SCAN+rVV10 by our DFT code, on one shifted k-point, with the ions' part from the harmonic modes at Γ. One soft mode can dominate that part in a cell.", "known_error": "These weren't checked against measurements, and defect levels in a quenched cell's gap can inflate them. In 99 chalcogenide cells the electronic constant was a median 6% above that of a method in VASP, and the static one 9%. In this cell, the program warned that the k-points may be too few for this response.", "electronic_dielectric_constant": 21.4, "static_dielectric_constant": 55.4, "mean_born_charges_e": {"Sb": 2.43, "Te": -2.43}}, "notes_on_the_results": {"remarks": ["3 of the 6 melts showed Bragg peaks at first, and ended amorphous only when cooled again, faster.", "1 of the 6 melts ended with crystallites or stacked layers, and is left out."]}, "run_times": ["r²SCAN+rVV10 relaxation, perturbation theory with a field and Allen–Feldman sums in our DFT code (100 atoms): 3,186 s on 16 vCPUs (AMD EPYC)."]}